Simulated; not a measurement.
{"series": "on several surfaces: first InEt₃ binds at X–H and loses Et as C₂H₆; and in this step H₂O replaces the grafted group's Et with OH, releasing C₂H₆", "what_changes": "the surface", "about": "These values are gathered from the members' own records, and the series may have further members that aren't given here. A pair of members is compared in the methods that have both. The methods disagree on it if two put it in opposite orders, each by more than any stated margin, and it's otherwise too close to tell if one is within that margin. Signs are counted likewise. A percentage is null where the mean size is within the margin. Agreement between methods doesn't show that they're right.", "quantities": [{"quantity": "the barrier from the lowest earlier minimum on the surface to the saddle, in eV", "methods_and_checks": [{"for": ["amorphous InGaZnO₄ with 6.9 OH per nm²"], "about": "Plane-wave PAW DFT on slabs in VASP 6.6.1, with no zero-point terms. A learned potential proposed the structures, r²SCAN+rVV10 converged them, and any other method is a single point on those. This sort of step missed our check against measurements. Against 4 measured apparent activation energies, of silanes with silica's OH and of water with Al–CH₃, with zero-point terms added, r²SCAN+rVV10 was off by 0.27 eV on average (31% of their mean size), and too low in 2. On the same structures the error was 0.26 eV (30%) in HSE06-D3(BJ), 0.28 eV (33%) in rev-vdW-DF2, 0.48 eV (56%) in RPBE. Of 5 differences over 0.3 eV between those cases, r²SCAN+rVV10 had the right sign in 3, and was off by 0.45 eV (55%) on average. One reference was measured in supercritical CO₂, and one is our slope through two measured rates. No barrier of a metal precursor, or on a nitride, was checked. As a rough test of energies, one molecule's ligand exchanges in r²SCAN+rVV10 released this share of a whole cycle's measured heat, which includes the film's condensation: 72% for Al₂O₃. These checks, and any counts of repeated searches, are from calculations in our DFT code, another code. On our DFT code's structures for 81 cases, VASP's barriers and energies differed from that code's by a mean 0.016 eV in r²SCAN+rVV10 (1.4% of their mean size), by 0.009 eV or less in HSE06-D3(BJ) and RPBE (under 1%), and by 0.031 eV in rev-vdW-DF2 (3%). In the 38 quickest of 64 cases that were repeated whole, r²SCAN+rVV10's values differed by a median 0.013 eV (1%). But three of those searches ended with another path or site, and had values up to fourfold, or 1.5 eV, apart. RPBE has no dispersion term, so can put a state that dispersion binds, as it does a large adsorbed molecule, far too high. The methods' agreement is therefore also counted without it."}, {"for": ["α-cristobalite SiO₂(101) with 4.9 single silanols per nm²"], "about": "Plane-wave PAW DFT on slabs in VASP 6.6.1, with no zero-point terms. A learned potential proposed the structures, r²SCAN+rVV10 converged them, and any other method is a single point on those. This sort of step missed our check against measurements. Against 4 measured apparent activation energies, of silanes with silica's OH and of water with Al–CH₃, with zero-point terms added, r²SCAN+rVV10 was off by 0.27 eV on average (31% of their mean size), and too low in 2. On the same structures the error was 0.26 eV (30%) in HSE06-D3(BJ), 0.28 eV (33%) in rev-vdW-DF2, 0.48 eV (56%) in RPBE. Of 5 differences over 0.3 eV between those cases, r²SCAN+rVV10 had the right sign in 3, and was off by 0.45 eV (55%) on average. One reference was measured in supercritical CO₂, and one is our slope through two measured rates. No barrier of a metal precursor, or on a nitride, was checked. As a rough test of energies, one molecule's ligand exchanges in r²SCAN+rVV10 released this share of a whole cycle's measured heat, which includes the film's condensation: 72% for Al₂O₃. These checks, and any counts of repeated searches, are from calculations in our DFT code, another code. On our DFT code's structures for 81 cases, VASP's barriers and energies differed from that code's by a mean 0.016 eV in r²SCAN+rVV10 (1.4% of their mean size), by 0.009 eV or less in HSE06-D3(BJ) and RPBE (under 1%), and by 0.031 eV in rev-vdW-DF2 (3%). In the 38 quickest of 64 cases that were repeated whole, r²SCAN+rVV10's values differed by a median 0.013 eV (1%). But three of those searches ended with another path or site, and had values up to fourfold, or 1.5 eV, apart. RPBE has no dispersion term, so can put a state that dispersion binds, as it does a large adsorbed molecule, far too high. The methods' agreement is therefore also counted without it. A value “on a cluster” is a hybrid's on the slab, corrected to the named method on a cluster that is cut from it, and so isn't independent of that hybrid's."}], "members": [{"member": "amorphous InGaZnO₄ with 6.9 OH per nm²", "note": "Its own record lists a doubt. It counts from the gas bound at another site. It lies at whichever site of one amorphous patch its own search chose, so a difference from another member can be that of their sites.", "r²SCAN+rVV10": 1.3, "HSE06-D3(BJ)": 1.37, "rev-vdW-DF2": 1.34, "RPBE": 1.44}, {"member": "α-cristobalite SiO₂(101) with 4.9 single silanols per nm²", "r²SCAN+rVV10": 1.07, "CCSD(T) on a cluster": 1.32, "HSE06-D3(BJ)": 1.17, "rev-vdW-DF2": 1.03, "RPBE": 1.13, "ωB97M-V on a cluster": 1.3}], "agreement": {"margin": 0.03, "all methods but RPBE and CCSD(T) on a cluster and ωB97M-V on a cluster": {"on_each_member's_sign": {"agree": 2, "disagree": 0}, "on_each_pair's_order": {"agree": 1, "disagree": 0}}, "all methods": {"on_each_member's_sign": {"agree": 2, "disagree": 0}, "on_each_pair's_order": {"agree": 1, "disagree": 0}}, "HSE06-D3(BJ) against r²SCAN+rVV10": {"on_each_member's_sign": {"agree": 2, "disagree": 0}, "on_each_pair's_order": {"agree": 1, "disagree": 0}, "mean_difference": 0.085, "mean_absolute_difference_as_percent_of_the_mean_size": 7.2, "mean_absolute_difference_in_changes_between_members_as_percent_of_their_mean_size": 13.0}, "rev-vdW-DF2 against r²SCAN+rVV10": {"on_each_member's_sign": {"agree": 2, "disagree": 0}, "on_each_pair's_order": {"agree": 1, "disagree": 0}, "mean_difference": 0.0, "mean_absolute_difference_as_percent_of_the_mean_size": 3.4, "mean_absolute_difference_in_changes_between_members_as_percent_of_their_mean_size": 34.8}, "RPBE against r²SCAN+rVV10": {"on_each_member's_sign": {"agree": 2, "disagree": 0}, "on_each_pair's_order": {"agree": 1, "disagree": 0}, "mean_difference": 0.1, "mean_absolute_difference_as_percent_of_the_mean_size": 8.4, "mean_absolute_difference_in_changes_between_members_as_percent_of_their_mean_size": 34.8}}}, {"quantity": "the largest rise on the whole way from the reactants to the products, any desorption included, in eV", "methods_and_checks": [{"for": ["amorphous InGaZnO₄ with 6.9 OH per nm²"], "about": "Plane-wave PAW DFT on slabs in VASP 6.6.1, with no zero-point terms. A learned potential proposed the structures, r²SCAN+rVV10 converged them, and any other method is a single point on those. This sort of step missed our check against measurements. Against 4 measured apparent activation energies, of silanes with silica's OH and of water with Al–CH₃, with zero-point terms added, r²SCAN+rVV10 was off by 0.27 eV on average (31% of their mean size), and too low in 2. On the same structures the error was 0.26 eV (30%) in HSE06-D3(BJ), 0.28 eV (33%) in rev-vdW-DF2, 0.48 eV (56%) in RPBE. Of 5 differences over 0.3 eV between those cases, r²SCAN+rVV10 had the right sign in 3, and was off by 0.45 eV (55%) on average. One reference was measured in supercritical CO₂, and one is our slope through two measured rates. No barrier of a metal precursor, or on a nitride, was checked. As a rough test of energies, one molecule's ligand exchanges in r²SCAN+rVV10 released this share of a whole cycle's measured heat, which includes the film's condensation: 72% for Al₂O₃. These checks, and any counts of repeated searches, are from calculations in our DFT code, another code. On our DFT code's structures for 81 cases, VASP's barriers and energies differed from that code's by a mean 0.016 eV in r²SCAN+rVV10 (1.4% of their mean size), by 0.009 eV or less in HSE06-D3(BJ) and RPBE (under 1%), and by 0.031 eV in rev-vdW-DF2 (3%). In the 38 quickest of 64 cases that were repeated whole, r²SCAN+rVV10's values differed by a median 0.013 eV (1%). But three of those searches ended with another path or site, and had values up to fourfold, or 1.5 eV, apart. RPBE has no dispersion term, so can put a state that dispersion binds, as it does a large adsorbed molecule, far too high. The methods' agreement is therefore also counted without it."}, {"for": ["α-cristobalite SiO₂(101) with 4.9 single silanols per nm²"], "about": "Plane-wave PAW DFT on slabs in VASP 6.6.1, with no zero-point terms. A learned potential proposed the structures, r²SCAN+rVV10 converged them, and any other method is a single point on those. This sort of step missed our check against measurements. Against 4 measured apparent activation energies, of silanes with silica's OH and of water with Al–CH₃, with zero-point terms added, r²SCAN+rVV10 was off by 0.27 eV on average (31% of their mean size), and too low in 2. On the same structures the error was 0.26 eV (30%) in HSE06-D3(BJ), 0.28 eV (33%) in rev-vdW-DF2, 0.48 eV (56%) in RPBE. Of 5 differences over 0.3 eV between those cases, r²SCAN+rVV10 had the right sign in 3, and was off by 0.45 eV (55%) on average. One reference was measured in supercritical CO₂, and one is our slope through two measured rates. No barrier of a metal precursor, or on a nitride, was checked. As a rough test of energies, one molecule's ligand exchanges in r²SCAN+rVV10 released this share of a whole cycle's measured heat, which includes the film's condensation: 72% for Al₂O₃. These checks, and any counts of repeated searches, are from calculations in our DFT code, another code. On our DFT code's structures for 81 cases, VASP's barriers and energies differed from that code's by a mean 0.016 eV in r²SCAN+rVV10 (1.4% of their mean size), by 0.009 eV or less in HSE06-D3(BJ) and RPBE (under 1%), and by 0.031 eV in rev-vdW-DF2 (3%). In the 38 quickest of 64 cases that were repeated whole, r²SCAN+rVV10's values differed by a median 0.013 eV (1%). But three of those searches ended with another path or site, and had values up to fourfold, or 1.5 eV, apart. RPBE has no dispersion term, so can put a state that dispersion binds, as it does a large adsorbed molecule, far too high. The methods' agreement is therefore also counted without it. A value “on a cluster” is a hybrid's on the slab, corrected to the named method on a cluster that is cut from it, and so isn't independent of that hybrid's."}], "members": [{"member": "amorphous InGaZnO₄ with 6.9 OH per nm²", "note": "Its own record lists a doubt. It counts from the gas bound at another site. It lies at whichever site of one amorphous patch its own search chose, so a difference from another member can be that of their sites.", "r²SCAN+rVV10": 1.3, "HSE06-D3(BJ)": 1.37, "rev-vdW-DF2": 1.34, "RPBE": 1.44}, {"member": "α-cristobalite SiO₂(101) with 4.9 single silanols per nm²", "r²SCAN+rVV10": 1.07, "CCSD(T) on a cluster": 1.32, "HSE06-D3(BJ)": 1.17, "rev-vdW-DF2": 1.03, "RPBE": 1.13, "ωB97M-V on a cluster": 1.3}], "agreement": {"margin": 0.03, "all methods but RPBE and CCSD(T) on a cluster and ωB97M-V on a cluster": {"on_each_member's_sign": {"agree": 2, "disagree": 0}, "on_each_pair's_order": {"agree": 1, "disagree": 0}}, "all methods": {"on_each_member's_sign": {"agree": 2, "disagree": 0}, "on_each_pair's_order": {"agree": 1, "disagree": 0}}, "HSE06-D3(BJ) against r²SCAN+rVV10": {"on_each_member's_sign": {"agree": 2, "disagree": 0}, "on_each_pair's_order": {"agree": 1, "disagree": 0}, "mean_difference": 0.085, "mean_absolute_difference_as_percent_of_the_mean_size": 7.2, "mean_absolute_difference_in_changes_between_members_as_percent_of_their_mean_size": 13.0}, "rev-vdW-DF2 against r²SCAN+rVV10": {"on_each_member's_sign": {"agree": 2, "disagree": 0}, "on_each_pair's_order": {"agree": 1, "disagree": 0}, "mean_difference": 0.0, "mean_absolute_difference_as_percent_of_the_mean_size": 3.4, "mean_absolute_difference_in_changes_between_members_as_percent_of_their_mean_size": 34.8}, "RPBE against r²SCAN+rVV10": {"on_each_member's_sign": {"agree": 2, "disagree": 0}, "on_each_pair's_order": {"agree": 1, "disagree": 0}, "mean_difference": 0.1, "mean_absolute_difference_as_percent_of_the_mean_size": 8.4, "mean_absolute_difference_in_changes_between_members_as_percent_of_their_mean_size": 34.8}}}, {"quantity": "the saddle's energy from the gas, in eV", "methods_and_checks": [{"for": ["amorphous InGaZnO₄ with 6.9 OH per nm²"], "about": "Plane-wave PAW DFT on slabs in VASP 6.6.1, with no zero-point terms. A learned potential proposed the structures, r²SCAN+rVV10 converged them, and any other method is a single point on those. This sort of step missed our check against measurements. Against 4 measured apparent activation energies, of silanes with silica's OH and of water with Al–CH₃, with zero-point terms added, r²SCAN+rVV10 was off by 0.27 eV on average (31% of their mean size), and too low in 2. On the same structures the error was 0.26 eV (30%) in HSE06-D3(BJ), 0.28 eV (33%) in rev-vdW-DF2, 0.48 eV (56%) in RPBE. Of 5 differences over 0.3 eV between those cases, r²SCAN+rVV10 had the right sign in 3, and was off by 0.45 eV (55%) on average. One reference was measured in supercritical CO₂, and one is our slope through two measured rates. No barrier of a metal precursor, or on a nitride, was checked. As a rough test of energies, one molecule's ligand exchanges in r²SCAN+rVV10 released this share of a whole cycle's measured heat, which includes the film's condensation: 72% for Al₂O₃. These checks, and any counts of repeated searches, are from calculations in our DFT code, another code. On our DFT code's structures for 81 cases, VASP's barriers and energies differed from that code's by a mean 0.016 eV in r²SCAN+rVV10 (1.4% of their mean size), by 0.009 eV or less in HSE06-D3(BJ) and RPBE (under 1%), and by 0.031 eV in rev-vdW-DF2 (3%). In the 38 quickest of 64 cases that were repeated whole, r²SCAN+rVV10's values differed by a median 0.013 eV (1%). But three of those searches ended with another path or site, and had values up to fourfold, or 1.5 eV, apart. RPBE has no dispersion term, so can put a state that dispersion binds, as it does a large adsorbed molecule, far too high. The methods' agreement is therefore also counted without it."}, {"for": ["α-cristobalite SiO₂(101) with 4.9 single silanols per nm²"], "about": "Plane-wave PAW DFT on slabs in VASP 6.6.1, with no zero-point terms. A learned potential proposed the structures, r²SCAN+rVV10 converged them, and any other method is a single point on those. This sort of step missed our check against measurements. Against 4 measured apparent activation energies, of silanes with silica's OH and of water with Al–CH₃, with zero-point terms added, r²SCAN+rVV10 was off by 0.27 eV on average (31% of their mean size), and too low in 2. On the same structures the error was 0.26 eV (30%) in HSE06-D3(BJ), 0.28 eV (33%) in rev-vdW-DF2, 0.48 eV (56%) in RPBE. Of 5 differences over 0.3 eV between those cases, r²SCAN+rVV10 had the right sign in 3, and was off by 0.45 eV (55%) on average. One reference was measured in supercritical CO₂, and one is our slope through two measured rates. No barrier of a metal precursor, or on a nitride, was checked. As a rough test of energies, one molecule's ligand exchanges in r²SCAN+rVV10 released this share of a whole cycle's measured heat, which includes the film's condensation: 72% for Al₂O₃. These checks, and any counts of repeated searches, are from calculations in our DFT code, another code. On our DFT code's structures for 81 cases, VASP's barriers and energies differed from that code's by a mean 0.016 eV in r²SCAN+rVV10 (1.4% of their mean size), by 0.009 eV or less in HSE06-D3(BJ) and RPBE (under 1%), and by 0.031 eV in rev-vdW-DF2 (3%). In the 38 quickest of 64 cases that were repeated whole, r²SCAN+rVV10's values differed by a median 0.013 eV (1%). But three of those searches ended with another path or site, and had values up to fourfold, or 1.5 eV, apart. RPBE has no dispersion term, so can put a state that dispersion binds, as it does a large adsorbed molecule, far too high. The methods' agreement is therefore also counted without it. A value “on a cluster” is a hybrid's on the slab, corrected to the named method on a cluster that is cut from it, and so isn't independent of that hybrid's."}], "members": [{"member": "amorphous InGaZnO₄ with 6.9 OH per nm²", "note": "Its own record lists a doubt. It lies at whichever site of one amorphous patch its own search chose, so a difference from another member can be that of their sites.", "r²SCAN+rVV10": 0.36, "HSE06-D3(BJ)": 0.57, "rev-vdW-DF2": 0.55, "RPBE": 1.15}, {"member": "α-cristobalite SiO₂(101) with 4.9 single silanols per nm²", "r²SCAN+rVV10": 0.28, "CCSD(T) on a cluster": 0.58, "HSE06-D3(BJ)": 0.41, "rev-vdW-DF2": 0.36, "RPBE": 0.67, "ωB97M-V on a cluster": 0.54}], "agreement": {"margin": 0.03, "all methods but RPBE and CCSD(T) on a cluster and ωB97M-V on a cluster": {"on_each_member's_sign": {"agree": 2, "disagree": 0}, "on_each_pair's_order": {"agree": 1, "disagree": 0}}, "all methods": {"on_each_member's_sign": {"agree": 2, "disagree": 0}, "on_each_pair's_order": {"agree": 1, "disagree": 0}}, "HSE06-D3(BJ) against r²SCAN+rVV10": {"on_each_member's_sign": {"agree": 2, "disagree": 0}, "on_each_pair's_order": {"agree": 1, "disagree": 0}, "mean_difference": 0.17, "mean_absolute_difference_as_percent_of_the_mean_size": 53.1, "mean_absolute_difference_in_changes_between_members_as_percent_of_their_mean_size": 100.0}, "rev-vdW-DF2 against r²SCAN+rVV10": {"on_each_member's_sign": {"agree": 2, "disagree": 0}, "on_each_pair's_order": {"agree": 1, "disagree": 0}, "mean_difference": 0.135, "mean_absolute_difference_as_percent_of_the_mean_size": 42.2, "mean_absolute_difference_in_changes_between_members_as_percent_of_their_mean_size": 137.5}, "RPBE against r²SCAN+rVV10": {"on_each_member's_sign": {"agree": 2, "disagree": 0}, "on_each_pair's_order": {"agree": 1, "disagree": 0}, "mean_difference": 0.59, "mean_absolute_difference_as_percent_of_the_mean_size": 184.4, "mean_absolute_difference_in_changes_between_members_as_percent_of_their_mean_size": 500.0}}}, {"quantity": "the adsorption energy, in eV", "methods_and_checks": [{"for": ["amorphous InGaZnO₄ with 6.9 OH per nm²"], "about": "Plane-wave PAW DFT on slabs in VASP 6.6.1, with no zero-point terms. A learned potential proposed the structures, r²SCAN+rVV10 converged them, and any other method is a single point on those. This sort of step missed our check against measurements. Against 4 measured apparent activation energies, of silanes with silica's OH and of water with Al–CH₃, with zero-point terms added, r²SCAN+rVV10 was off by 0.27 eV on average (31% of their mean size), and too low in 2. On the same structures the error was 0.26 eV (30%) in HSE06-D3(BJ), 0.28 eV (33%) in rev-vdW-DF2, 0.48 eV (56%) in RPBE. Of 5 differences over 0.3 eV between those cases, r²SCAN+rVV10 had the right sign in 3, and was off by 0.45 eV (55%) on average. One reference was measured in supercritical CO₂, and one is our slope through two measured rates. No barrier of a metal precursor, or on a nitride, was checked. As a rough test of energies, one molecule's ligand exchanges in r²SCAN+rVV10 released this share of a whole cycle's measured heat, which includes the film's condensation: 72% for Al₂O₃. These checks, and any counts of repeated searches, are from calculations in our DFT code, another code. On our DFT code's structures for 81 cases, VASP's barriers and energies differed from that code's by a mean 0.016 eV in r²SCAN+rVV10 (1.4% of their mean size), by 0.009 eV or less in HSE06-D3(BJ) and RPBE (under 1%), and by 0.031 eV in rev-vdW-DF2 (3%). In the 38 quickest of 64 cases that were repeated whole, r²SCAN+rVV10's values differed by a median 0.013 eV (1%). But three of those searches ended with another path or site, and had values up to fourfold, or 1.5 eV, apart. RPBE has no dispersion term, so can put a state that dispersion binds, as it does a large adsorbed molecule, far too high. The methods' agreement is therefore also counted without it."}, {"for": ["α-cristobalite SiO₂(101) with 4.9 single silanols per nm²"], "about": "Plane-wave PAW DFT on slabs in VASP 6.6.1, with no zero-point terms. A learned potential proposed the structures, r²SCAN+rVV10 converged them, and any other method is a single point on those. This sort of step missed our check against measurements. Against 4 measured apparent activation energies, of silanes with silica's OH and of water with Al–CH₃, with zero-point terms added, r²SCAN+rVV10 was off by 0.27 eV on average (31% of their mean size), and too low in 2. On the same structures the error was 0.26 eV (30%) in HSE06-D3(BJ), 0.28 eV (33%) in rev-vdW-DF2, 0.48 eV (56%) in RPBE. Of 5 differences over 0.3 eV between those cases, r²SCAN+rVV10 had the right sign in 3, and was off by 0.45 eV (55%) on average. One reference was measured in supercritical CO₂, and one is our slope through two measured rates. No barrier of a metal precursor, or on a nitride, was checked. As a rough test of energies, one molecule's ligand exchanges in r²SCAN+rVV10 released this share of a whole cycle's measured heat, which includes the film's condensation: 72% for Al₂O₃. These checks, and any counts of repeated searches, are from calculations in our DFT code, another code. On our DFT code's structures for 81 cases, VASP's barriers and energies differed from that code's by a mean 0.016 eV in r²SCAN+rVV10 (1.4% of their mean size), by 0.009 eV or less in HSE06-D3(BJ) and RPBE (under 1%), and by 0.031 eV in rev-vdW-DF2 (3%). In the 38 quickest of 64 cases that were repeated whole, r²SCAN+rVV10's values differed by a median 0.013 eV (1%). But three of those searches ended with another path or site, and had values up to fourfold, or 1.5 eV, apart. RPBE has no dispersion term, so can put a state that dispersion binds, as it does a large adsorbed molecule, far too high. The methods' agreement is therefore also counted without it. A value “on a cluster” is a hybrid's on the slab, corrected to the named method on a cluster that is cut from it, and so isn't independent of that hybrid's."}], "members": [{"member": "amorphous InGaZnO₄ with 6.9 OH per nm²", "note": "Its own record lists a doubt. It lies at whichever site of one amorphous patch its own search chose, so a difference from another member can be that of their sites.", "r²SCAN+rVV10": -0.94, "HSE06-D3(BJ)": -0.8, "rev-vdW-DF2": -0.79, "RPBE": -0.28}, {"member": "α-cristobalite SiO₂(101) with 4.9 single silanols per nm²", "note": "In its adsorbed state a bond of the surface's own has already changed.", "r²SCAN+rVV10": -0.79, "CCSD(T) on a cluster": -0.74, "HSE06-D3(BJ)": -0.76, "rev-vdW-DF2": -0.67, "RPBE": -0.47, "ωB97M-V on a cluster": -0.75}], "agreement": {"margin": 0.03, "all methods but RPBE and CCSD(T) on a cluster and ωB97M-V on a cluster": {"on_each_member's_sign": {"agree": 2, "disagree": 0}, "on_each_pair's_order": {"agree": 1, "disagree": 0}}, "all methods": {"on_each_member's_sign": {"agree": 2, "disagree": 0}, "on_each_pair's_order": {"agree": 0, "disagree": 1}}, "HSE06-D3(BJ) against r²SCAN+rVV10": {"on_each_member's_sign": {"agree": 2, "disagree": 0}, "on_each_pair's_order": {"agree": 1, "disagree": 0}, "mean_difference": 0.085, "mean_absolute_difference_as_percent_of_the_mean_size": 9.8, "mean_absolute_difference_in_changes_between_members_as_percent_of_their_mean_size": 73.3}, "rev-vdW-DF2 against r²SCAN+rVV10": {"on_each_member's_sign": {"agree": 2, "disagree": 0}, "on_each_pair's_order": {"agree": 1, "disagree": 0}, "mean_difference": 0.135, "mean_absolute_difference_as_percent_of_the_mean_size": 15.6, "mean_absolute_difference_in_changes_between_members_as_percent_of_their_mean_size": 20.0}, "RPBE against r²SCAN+rVV10": {"on_each_member's_sign": {"agree": 2, "disagree": 0}, "on_each_pair's_order": {"agree": 0, "disagree": 1}, "mean_difference": 0.49, "mean_absolute_difference_as_percent_of_the_mean_size": 56.6, "mean_absolute_difference_in_changes_between_members_as_percent_of_their_mean_size": 226.7}}}, {"quantity": "the reaction energy, in eV", "methods_and_checks": [{"for": ["amorphous InGaZnO₄ with 6.9 OH per nm²"], "about": "Plane-wave PAW DFT on slabs in VASP 6.6.1, with no zero-point terms. A learned potential proposed the structures, r²SCAN+rVV10 converged them, and any other method is a single point on those. This sort of step missed our check against measurements. Against 4 measured apparent activation energies, of silanes with silica's OH and of water with Al–CH₃, with zero-point terms added, r²SCAN+rVV10 was off by 0.27 eV on average (31% of their mean size), and too low in 2. On the same structures the error was 0.26 eV (30%) in HSE06-D3(BJ), 0.28 eV (33%) in rev-vdW-DF2, 0.48 eV (56%) in RPBE. Of 5 differences over 0.3 eV between those cases, r²SCAN+rVV10 had the right sign in 3, and was off by 0.45 eV (55%) on average. One reference was measured in supercritical CO₂, and one is our slope through two measured rates. No barrier of a metal precursor, or on a nitride, was checked. As a rough test of energies, one molecule's ligand exchanges in r²SCAN+rVV10 released this share of a whole cycle's measured heat, which includes the film's condensation: 72% for Al₂O₃. These checks, and any counts of repeated searches, are from calculations in our DFT code, another code. On our DFT code's structures for 81 cases, VASP's barriers and energies differed from that code's by a mean 0.016 eV in r²SCAN+rVV10 (1.4% of their mean size), by 0.009 eV or less in HSE06-D3(BJ) and RPBE (under 1%), and by 0.031 eV in rev-vdW-DF2 (3%). In the 38 quickest of 64 cases that were repeated whole, r²SCAN+rVV10's values differed by a median 0.013 eV (1%). But three of those searches ended with another path or site, and had values up to fourfold, or 1.5 eV, apart. RPBE has no dispersion term, so can put a state that dispersion binds, as it does a large adsorbed molecule, far too high. The methods' agreement is therefore also counted without it."}, {"for": ["α-cristobalite SiO₂(101) with 4.9 single silanols per nm²"], "about": "Plane-wave PAW DFT on slabs in VASP 6.6.1, with no zero-point terms. A learned potential proposed the structures, r²SCAN+rVV10 converged them, and any other method is a single point on those. This sort of step missed our check against measurements. Against 4 measured apparent activation energies, of silanes with silica's OH and of water with Al–CH₃, with zero-point terms added, r²SCAN+rVV10 was off by 0.27 eV on average (31% of their mean size), and too low in 2. On the same structures the error was 0.26 eV (30%) in HSE06-D3(BJ), 0.28 eV (33%) in rev-vdW-DF2, 0.48 eV (56%) in RPBE. Of 5 differences over 0.3 eV between those cases, r²SCAN+rVV10 had the right sign in 3, and was off by 0.45 eV (55%) on average. One reference was measured in supercritical CO₂, and one is our slope through two measured rates. No barrier of a metal precursor, or on a nitride, was checked. As a rough test of energies, one molecule's ligand exchanges in r²SCAN+rVV10 released this share of a whole cycle's measured heat, which includes the film's condensation: 72% for Al₂O₃. These checks, and any counts of repeated searches, are from calculations in our DFT code, another code. On our DFT code's structures for 81 cases, VASP's barriers and energies differed from that code's by a mean 0.016 eV in r²SCAN+rVV10 (1.4% of their mean size), by 0.009 eV or less in HSE06-D3(BJ) and RPBE (under 1%), and by 0.031 eV in rev-vdW-DF2 (3%). In the 38 quickest of 64 cases that were repeated whole, r²SCAN+rVV10's values differed by a median 0.013 eV (1%). But three of those searches ended with another path or site, and had values up to fourfold, or 1.5 eV, apart. RPBE has no dispersion term, so can put a state that dispersion binds, as it does a large adsorbed molecule, far too high. The methods' agreement is therefore also counted without it. A value “on a cluster” is a hybrid's on the slab, corrected to the named method on a cluster that is cut from it, and so isn't independent of that hybrid's."}], "members": [{"member": "amorphous InGaZnO₄ with 6.9 OH per nm²", "note": "Its own record lists a doubt. It lies at whichever site of one amorphous patch its own search chose, so a difference from another member can be that of their sites.", "r²SCAN+rVV10": -1.19, "HSE06-D3(BJ)": -0.98, "rev-vdW-DF2": -1.09, "RPBE": -1.29}, {"member": "α-cristobalite SiO₂(101) with 4.9 single silanols per nm²", "r²SCAN+rVV10": -0.95, "HSE06-D3(BJ)": -0.86, "rev-vdW-DF2": -0.86, "RPBE": -1.15}], "agreement": {"margin": 0.03, "all methods but RPBE": {"on_each_member's_sign": {"agree": 2, "disagree": 0}, "on_each_pair's_order": {"agree": 1, "disagree": 0}}, "all methods": {"on_each_member's_sign": {"agree": 2, "disagree": 0}, "on_each_pair's_order": {"agree": 1, "disagree": 0}}, "HSE06-D3(BJ) against r²SCAN+rVV10": {"on_each_member's_sign": {"agree": 2, "disagree": 0}, "on_each_pair's_order": {"agree": 1, "disagree": 0}, "mean_difference": 0.15, "mean_absolute_difference_as_percent_of_the_mean_size": 14.0, "mean_absolute_difference_in_changes_between_members_as_percent_of_their_mean_size": 50.0}, "rev-vdW-DF2 against r²SCAN+rVV10": {"on_each_member's_sign": {"agree": 2, "disagree": 0}, "on_each_pair's_order": {"agree": 1, "disagree": 0}, "mean_difference": 0.095, "mean_absolute_difference_as_percent_of_the_mean_size": 8.9, "mean_absolute_difference_in_changes_between_members_as_percent_of_their_mean_size": 4.2}, "RPBE against r²SCAN+rVV10": {"on_each_member's_sign": {"agree": 2, "disagree": 0}, "on_each_pair's_order": {"agree": 1, "disagree": 0}, "mean_difference": -0.15, "mean_absolute_difference_as_percent_of_the_mean_size": 14.0, "mean_absolute_difference_in_changes_between_members_as_percent_of_their_mean_size": 41.7}}}]}